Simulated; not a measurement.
{"formula": "BaSrSi4", "space_group": "C222_1", "property": "orbital make-up of the electronic states", "method": {"name": "r²SCAN, with Löwdin's projections of the states", "program": "our DFT code", "known_error": "In our tests on 61 crystals, our DFT code and VASP agreed within 0.05 eV on a centre and 1 point on a share nine times in ten, but another choice of orbitals often changes a share by 10 to 60% of itself, and typically moves a centre by 0.1 eV, or by 0.3 for an early metal's d and 0.7 for a metal's p."}, "notes": ["Our DFT code projects the states on free atoms' orbitals, made orthogonal by Löwdin's method, and our own script averages over energy, so counts and shares are approximate.", "A shell's centre is the mean energy of the middle 80% of its filled states, over all its element's atoms, and its marks are the means around their 10% and 90% points. Its count includes its share of the bonds, so a formally empty shell has one too.", "Energies are from the Fermi level, and states are counted down to −17 eV. A shell may have gaps between its marks, so its centre is a mean and needn't be a level. Weight in a distant band can pull a mark far out, and the centre too.", "Densities of states are of both spins, and are converged to about 5%, except beside narrow peaks and in dips. Those at the Fermi level are averaged over about 0.1 eV, so beside a steep edge they take in its tail.", "The rest of the states lies in shells that aren't named, such as most elements' outer s, or in no orbital, as between the atoms. Most metals' empty p shells aren't projected on, so their neighbours' counts and shares take in part of that weight.", "The empty d shells of Ba and Sr are projected on for the shares, and not for the counts.", "The d shells of Ba and Sr are wide enough to take in part of the neighbours' states, so their weight at the Fermi level can be too high.", "These states are calculated without spin–orbit coupling, which would split Ba 5p."], "caution": "The crystal's structure or ground state is in some doubt; see the notes after the results.", "values": {"filled_shells": {"Ba 5p": {"electrons_per_atom": 6.0, "centre_eV": -14.01, "lower_mark_eV": -14.3, "upper_mark_eV": -12.8}, "Si 3p": {"electrons_per_atom": 3.3, "centre_eV": -3.47, "lower_mark_eV": -8.2, "upper_mark_eV": -1.2}}, "states_at_the_fermi_level_per_eV_per_atom": 0.047, "mean_states_per_eV_per_atom_in_ranges_from_the_fermi_level": {"−1.5 to 0 eV": 0.27, "−0.3 to 0 eV": 0.08, "0 to 0.3 eV": 0.16, "0 to 1.5 eV": 0.51}, "shares_at_the_fermi_level_percent": {"Si 3p": 36, "Ba 5d": 17, "Sr 4d": 13, "the rest": 33}, "states_at_the_fermi_level_per_eV_per_atom_of_its_element": {"Ba 5d": 0.047, "Sr 4d": 0.037, "Si 3p": 0.025}}, "structure": {"cell": {"a": 9.355, "b": 9.43, "c": 6.642}, "sites": [["Ba", "4b", 0, 0.1244, 0.25], ["Sr", "4a", 0.3751, 0, 0], ["Si", "8c", 0.1268, 0.2093, 0.7917], ["Si", "8c", 0.2021, 0.3769, 0.0466]], "relaxed_in": "r²SCAN", "starting_structure": "a calculated one from the Materials Project"}, "ground_state": {"method": "r²SCAN", "program": "our DFT code", "energy_above_hull_meV_per_atom": 13, "magnetic_order": "none"}, "notes_on_the_results": {"notes": ["Within 1.5 eV of the Fermi level the density of states, per eV and atom and averaged over about 0.1 eV, is highest (0.94) at +1.35 eV. Within 1.5 eV of the Fermi level it is lowest (0.030) at −0.05 eV.", "The remaining notes are on the crystal's structure and ground state.", "Learned potentials relaxed some other structures of this formula and put them higher, and DFT didn't calculate them, so one may still be lower.", "The ground state's bands, in r²SCAN, touch or overlap only slightly, and that functional can close a real gap."]}, "run_times": {"this_property": ["Our DFT code, r²SCAN single point with density of states, 2 runs (12 atoms, 6×6×6 k-mesh, 10×10×10 k-mesh for the density of states): 45 to 48 s each on 16 vCPUs (AMD EPYC).", "Of these, the runs added for the analysis of the shells (methods run: r²SCAN) used 12 vCPU-minutes.", "Of these, the runs added for the analysis of the Fermi level (methods run: r²SCAN) used 13 vCPU-minutes.", "A calculation may also rest on runs that weren't added for it."]}}